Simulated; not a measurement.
{"formula": "Fe6Al5", "space_group": "C2/m", "property": "plasma frequency and Fermi velocity", "method": {"name": "r²SCAN", "program": "The DFT code and BoltzTraP2 26.3.1", "known_error": "In our tests on 28 metals, its plasma frequencies missed the measured ones by 13% in the median and were mostly too high, most of all in the magnets Fe and FeSn, at 1.7 and 2.6 times the measured."}, "notes": ["BoltzTraP2 interpolated the bands from 12495 irreducible k-points. The sums over the Fermi surface are at 300 K, without spin–orbit coupling. The plasma frequency is Drude's, unscreened. All electrons are taken to have one mean free path λ, which isn't calculated. Correlations that make electrons heavier are left out.", "These are the figures of the magnetic order that is given, and can change much with that order.", "The remaining notes are on the crystal's structure and ground state.", "r²SCAN puts the magnetic metals Cr, Fe and Co too low in energy beside many of their compounds, so one that has been made can seem unstable, most of all where that element is among its competing phases.", "r²SCAN can give a metal moments that are too large, or that the real one lacks, and can choose the wrong order."], "structure": {"cell": {"a": 10.096, "b": 7.855, "c": 7.561, "beta": 106.97}, "sites": [["Fe", "4e", 0.25, 0.25, 0], ["Fe", "4g", 0, 0.199, 0], ["Fe", "4i", 0.11, 0, 0.8108], ["Fe", "4i", 0.3658, 0, 0.4963], ["Fe", "8j", 0.227, 0.2742, 0.3321], ["Al", "4i", 0.1172, 0, 0.4676], ["Al", "4i", 0.1998, 0, 0.1615], ["Al", "4i", 0.3735, 0, 0.9009], ["Al", "8j", 0.0379, 0.3051, 0.7053]], "relaxed_in": "r²SCAN", "starting_structure": "a guess, made by putting other elements into another crystal's structure, and relaxing or resizing it with learned potentials"}, "values": {"plasma_frequency_eV": 3.7, "rms_fermi_velocity_1e5_m_per_s": 4.23, "resistivity_times_mean_free_path_1e-16_ohm_m2": 18.9, "lowest_plasma_frequency_eV": 3.49, "highest_plasma_frequency_eV": 3.86, "resistivity_times_mean_free_path_along_best_axis_1e-16_ohm_m2": 15.6, "resistivity_times_mean_free_path_along_worst_axis_1e-16_ohm_m2": 22.1, "spin_polarisation_of_current_percent": 76}, "ground_state": {"method": "r²SCAN", "program": "dft", "energy_above_hull_meV_per_atom": 37, "magnetic_order": "ferromagnetic"}, "notes_on_the_results": {"notes": ["The plasma frequency is 3.86 eV along b, 3.74 at 3° from [101] and 3.49 at 20° from [10−1], with a root mean square of 3.70.", "The resistivity times λ is 15.6 × 10⁻¹⁶ Ω m² along b, 20.1 at 7° from the normal to the bc plane and 22.1 at 7° from c, with a harmonic mean of 18.9.", "The mean plasma frequency is 3.47 eV for the majority spin and 1.29 eV for the minority spin, which add in squares. In these sums the two spins have 0.14 and 0.24 states per eV and atom, with root-mean-square velocities of 6.57 and 1.85 × 10⁵ m/s. With one relaxation time, the current's spin polarisation is 76%, in favour of the majority spin."]}, "run_times": {"this_property": ["r²SCAN single point with band energies, 82 runs (22 atoms, 384 k-points, spin-polarised): from 46 s to 2.2 min (both of those: bands at 277 k-points) on 16 vCPUs (AMD EPYC), summing to 2.0 h.", "BoltzTraP2, band interpolation and Boltzmann transport, 4 runs (22 atoms): from 11 s (18 bands, 86 irreducible k-points) to 29 s (19 bands, 1,628 irreducible k-points) on 4 vCPUs (AMD EPYC), summing to 70 s.", "BoltzTraP2, band interpolation and Boltzmann transport, 2 runs (22 atoms, 19 bands): 50 s (4,575 irreducible k-points) and 12 min (12,495 irreducible k-points) on 32 vCPUs.", "Together these used 39 vCPU-hours."]}}